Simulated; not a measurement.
{"formula": "RbMgHF2", "space_group": "P4/mmm", "property": "relaxed structure and formation energy", "method": {"name": "r²SCAN", "program": "dft", "known_error": "On oxides and halides in our tests, it missed measured formation enthalpies by 0.07 eV per atom and volumes by 1% on average. Its competing phases and elements may have used any of our builds. Put on one zero, their energies agreed within 0.13 meV per atom in nine of ten, but about one magnetic run in fifty ended in another state."}, "notes": ["A learned potential took the relaxation's first steps, and DFT finished it. No distortion of lower symmetry was looked for, except any that an order of spins or orbitals brings, so the crystal may be unstable against one.", "The hull is built from a list of measured and predicted phases of these elements, in the same method. Most of those were relaxed by a learned potential and then loosely by DFT, which in a few left the potential's cell as it was.", "The formation energy leaves out zero-point energy, which matters with so much hydrogen.", "The formation energy is relative to bcc Rb, hcp Mg, H₂ molecules and F₂ molecules.", "Our list of phases has no other structure of this formula, so none was compared.", "The gap in r²SCAN is typically 20 to 30% too narrow, by our tests."], "values": {"formation_energy_eV_per_atom": -2.453, "energy_above_hull_meV_per_atom": 20, "cohesive_energy_eV_per_atom": 3.76, "band_gap_eV": 6.23, "gap_is_direct": false, "least_direct_gap_eV": 6.3, "density_g_per_cm3": 3.66, "volume_Å3_per_atom": 13.52, "magnetic_order": "none", "dimensions_of_bonding": 3, "is_polar": false, "nearest_neighbours_Å": {"Mg–H": 2.03, "Mg–F": 2.04, "Rb–F": 2.88}, "neighbours": {"Rb": "8 F at 2.88 Å and 4 H at 2.88 Å [RbF₈H₄ cuboctahedron]", "Mg": "2 H at 2.03 Å and 4 F at 2.04 Å [MgH₂F₄ octahedron]", "H": "2 Mg at 2.03 Å (180° apart) and 4 Rb at 2.88 Å", "F": "2 Mg at 2.04 Å (180° apart) and 4 Rb at 2.88 Å"}, "shortest_distances_of_other_pairs_Å": {"Rb–Mg": 3.53}, "lowest_mixture_of_other_formulas": [{"formula": "RbMgF3", "space_group": "Pm-3m", "share_of_atoms": 0.667, "formation_energy_eV_per_atom": -3.541, "structure_is_from": "the Materials Project"}, {"formula": "RbMgH3", "space_group": "P6_3/mmc", "share_of_atoms": 0.333, "formation_energy_eV_per_atom": -0.337, "structure_is_from": "the Materials Project"}], "energy_above_that_mixture_meV_per_atom": 20}, "structure": {"cell": {"a": 4.076, "c": 4.068}, "sites": [["Rb", "1a", 0, 0, 0], ["Mg", "1d", 0.5, 0.5, 0.5], ["H", "1c", 0.5, 0.5, 0], ["F", "2e", 0, 0.5, 0.5]], "relaxed_in": "r²SCAN", "before_relaxation": {"source": "a calculated one from the Alexandria database", "space_group": "P4/mmm", "cell": {"a": 4.142, "c": 4.107}, "sites": [["Rb", "1a", 0, 0, 0], ["Mg", "1d", 0.5, 0.5, 0.5], ["H", "1c", 0.5, 0.5, 0], ["F", "2e", 0, 0.5, 0.5]]}}, "notes_on_the_results": {"notes": ["Through its 2 H and 4 F, Mg shares corners with 6 Mg (Mg–H/F–Mg 180°). That count leaves out Rb.", "No moments survive from a start with parallel spins.", "The band gap is indirect, from R to Z. The least direct gap lies at Z."]}, "run_times": {"relaxation_and_ground_state": ["The learned potential PET-MAD, first guess at the structure, which DFT may not use (5 atoms): 12 s on 4 vCPUs (AMD EPYC).", "r²SCAN single point, 2 runs (5 atoms): 7 s (128 k-points, spin-polarised) and 8 s (588 k-points) on 4 vCPUs (Intel Xeon).", "r²SCAN relaxation (5 atoms, 128 k-points, 4 steps): 5 s on 4 vCPUs (Intel Xeon).", "r²SCAN single point with band energies, 3 runs (5 atoms, 128 k-points): from 4 s (bands at 17 k-points) to 7 s (bands at 24 k-points) on 4 vCPUs (Intel Xeon), summing to 17 s.", "Together these used 3.3 vCPU-minutes."]}}